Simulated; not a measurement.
{"formula": "CaEuH2Cl2", "space_group": "P4mm", "property": "effective masses", "method": {"name": "r²SCAN without spin–orbit coupling or phonons, as the bare bands' conductivity masses, averaged over each edge's carriers at 300 K", "program": "The DFT code and BoltzTraP2 26.3.1", "known_error": "We have no test on magnets or on bands as narrow as its holes', whose masses depend strongly on the functional, and whose real carriers often hop as small polarons."}, "notes": ["A carrier's mass is the harmonic mean over directions.", "The distance to the next band is the least at one k-point, among the states within 0.1 eV of the edge.", "A density-of-states mass is that of one band with both spins which would hold as many carriers.", "Spin–orbit coupling on its heavy atoms can change the masses markedly.", "The moments are held in their order, which a real crystal may have lost at 300 K. Another order, even of nearly the same energy, can halve or double a heavy mass.", "Values are capped at 50 mₑ. A heavier mass is only rough, and the interpolation's noise can make it far too light.", "r²SCAN puts europium's filled 4f states too high, so the holes here may be theirs where a real crystal's aren't.", "The remaining notes are on the crystal's structure and ground state.", "r²SCAN can make the volume of a compound of divalent Eu 5% too small.", "r²SCAN puts europium's filled 4f states too high, so the real gap may be much wider than r²SCAN's.", "r²SCAN can choose the wrong magnetic order, or give one to a crystal that really has none."], "caution": "Some of these results are doubtful; see the notes after them.", "structure": {"cell": {"a": 3.923, "c": 6.865}, "sites": [["Ca", "1a", 0, 0, 0], ["Eu", "1b", 0.5, 0.5, 0.3952], ["H", "2c", 0.5, 0, 0.1913], ["Cl", "1a", 0, 0, 0.5531], ["Cl", "1b", 0.5, 0.5, 0.8513]], "relaxed_in": "r²SCAN", "starting_structure": "a calculated one from the Open Quantum Materials Database"}, "values": {"electron_mass_mₑ": 0.69, "electron_masses_by_direction_mₑ": {"in the ab plane": 0.58, "along c": 1.2}, "electron_density_of_states_mass_mₑ": 0.45, "effective_density_of_conduction_states_at_300_K_per_cm3": 7.7e+18, "conduction_bottom_at": "Z", "distance_to_the_next_conduction_band_of_its_spin_eV": 1.03, "distance_to_the_conduction_bottom_of_the_other_spin_eV": 0.2, "hole_mass_mₑ": "over 50", "hole_masses_by_direction_mₑ": {"in the ab plane": "over 50", "along c": "over 50"}, "hole_density_of_states_mass_mₑ": 36, "effective_density_of_valence_states_at_300_K_per_cm3": 5.5e+21, "valence_top_at": "X", "distance_to_the_next_valence_band_of_its_spin_eV": 0.0, "distance_to_the_valence_top_of_the_other_spin_eV": "over 3"}, "ground_state": {"method": "r²SCAN", "program": "dft", "energy_above_hull_meV_per_atom": 5, "magnetic_order": "ferromagnetic", "kind_of_order_is_decided_in_this_method": false}, "notes_on_the_results": {"notes": ["Holes, whose edge lies at X: 75 mₑ in the ab plane and 94 along c, with a harmonic mean of 81. Their density-of-states mass, that of one band with both spins which would hold as many carriers as all their valleys do, is 36.4 mₑ. At the edge's own wavevector, the next band of its spin lies 0.05 eV lower. Among the states within 0.1 eV of the edge, that vertical distance falls to zero. The other spin's edge lies about 3.52 eV lower.", "The gap of these bands, 0.71 eV, is well under HSE06's, 2.54, so their edges may be other states than the real ones, or have other shapes.", "The remaining notes are on the crystal's structure and ground state.", "The magnetic order is undecided, since the lowest states are too close to rank with confidence.", "The gap depends on the order: in r²SCAN and on the same k-points, another state, with opposed spins and no net moment, has a gap that is 0.07 eV wider."]}, "run_times": {"this_property": ["r²SCAN single point with band energies, 3 runs (6 atoms, 512 k-points, spin-polarised): from 29 s (bands at 92 k-points) to 37 s (bands at 58 k-points) on 4 vCPUs (Intel Xeon), summing to 98 s.", "r²SCAN single point with band energies, 2 runs (6 atoms, 512 k-points, bands at 320 k-points, spin-polarised): 19 to 38 s each on 16 vCPUs (Intel Xeon).", "BoltzTraP2, band interpolation and Boltzmann transport (6 atoms, 9 bands, 170 irreducible k-points): 8 s on 4 vCPUs (AMD EPYC).", "Together these used 22 vCPU-minutes."]}}